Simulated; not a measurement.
{"formula": "C11H12N2O", "space_group": "P2_1", "property": "effective masses", "method": {"name": "r²SCAN+rVV10 without spin–orbit coupling or phonons, as the bare bands' conductivity masses, averaged over each edge's carriers at 300 K", "program": "The DFT code and BoltzTraP2 26.3.1"}, "notes": ["A carrier's mass is the harmonic mean over directions.", "The distance to the next band is the least at one k-point, among the states within 0.1 eV of the edge.", "A density-of-states mass gives the effective density of states at 300 K, and can lie under the conductivity mass where a band isn't parabolic.", "Coordinates of k are in the reciprocal axes of the conventional cell.", "The remaining notes are on the crystal's structure and ground state.", "In a crystal of molecules, the gap in r²SCAN+rVV10 was typically 35 to 45% narrower than by G₀W₀ in our tests."], "caution": "Some of these results are doubtful; see the notes after them.", "values": {"electron_mass_mₑ": 4.2, "electron_masses_by_direction_mₑ": {"along [101]": 2.5, "along b": 4.1, "at 24° from a": 14}, "electron_density_of_states_mass_mₑ": 4.8, "effective_density_of_conduction_states_at_300_K_per_cm3": 2.7e+20, "conduction_bottom_at": "zone-boundary point k = (0.5, 0, −0.5)", "distance_to_the_next_conduction_band_eV": 0.16, "hole_mass_mₑ": 15, "hole_masses_by_direction_mₑ": {"along b": 9.1, "at 5° from c": 14, "at 5° from the normal to the bc plane": 48}, "hole_density_of_states_mass_mₑ": 12, "effective_density_of_valence_states_at_300_K_per_cm3": 1.1e+21, "valence_top_at": "near k = (0.3, 0, −0.41)", "distance_to_the_next_valence_band_eV": 0.0}, "structure": {"cell": {"a": 6.262, "b": 7.551, "c": 9.883, "beta": 103.42}, "sites": [["C", "2a", 0.0452, 0, 0.3861], ["C", "2a", 0.042, 0.9076, 0.9304], ["C", "2a", 0.0455, 0.9695, 0.7983], ["C", "2a", 0.1567, 0.4553, 0.7211], ["C", "2a", 0.2456, 0.0541, 0.339], ["C", "2a", 0.2264, 0.8278, 0.0139], ["C", "2a", 0.2365, 0.9519, 0.75], ["C", "2a", 0.3816, 0.1802, 0.444], ["C", "2a", 0.4087, 0.1136, 0.5899], ["C", "2a", 0.4169, 0.812, 0.9651], ["C", "2a", 0.423, 0.874, 0.8338], ["H", "2a", 0.0982, 0.5313, 0.267], ["H", "2a", 0.1064, 0.4236, 0.0319], ["H", "2a", 0.1239, 0.339, 0.7796], ["H", "2a", 0.1998, 0.1125, 0.2353], ["H", "2a", 0.2018, 0.5633, 0.7958], ["H", "2a", 0.2238, 0.7767, 0.1158], ["H", "2a", 0.2943, 0.4254, 0.675], ["H", "2a", 0.2987, 0.3092, 0.4392], ["H", "2a", 0.3372, 0.9324, 0.3299], ["H", "2a", 0.4293, 0.3613, 0.2043], ["H", "2a", 0.44, 0.2473, 0.971], ["H", "2a", 0.4544, 0.7017, 0.5729], ["O", "2a", 0.432, 0.652, 0.3164], ["N", "2a", 0.0415, 0.9821, 0.5145], ["N", "2a", 0.239, 0.0122, 0.6137]], "relaxed_in": "r²SCAN+rVV10", "starting_structure": "a measured one from the Crystallography Open Database"}, "ground_state": {"method": "r²SCAN+rVV10", "program": "dft", "energy_above_hull_meV_per_atom": 197, "magnetic_order": "none"}, "notes_on_the_results": {"notes": ["The valence band comes within 0.02 eV of its top at the zone-boundary point k = (0.5, 0, −0.5) too.", "HSE06 puts the conduction bottom near k = (0.34, 0, −0.41), so the electrons' masses may differ from these.", "The remaining notes are on the crystal's structure and ground state.", "Its volume ends 8% smaller than in the measured structure from which it began. The calculation leaves out thermal and zero-point expansion."], "on_the_method": {"known_error": "We have no test on crystals of molecules or on bands as narrow as its electrons' and holes', whose masses depend strongly on the functional, and whose real carriers often hop as small polarons."}}, "run_times": {"this_property": ["r²SCAN+rVV10 single point with band energies, 6 runs (52 atoms, 24 k-points): from 8 s (bands at 1 k-point) to 73 s (bands at 320 k-points) on 16 vCPUs (AMD EPYC), summing to 3.8 min.", "BoltzTraP2, band interpolation and Boltzmann transport (52 atoms, 4 bands, 435 irreducible k-points): 4 s on 4 vCPUs (AMD EPYC).", "Together these used 61 vCPU-minutes."]}}